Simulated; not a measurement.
{"formula": "Y5Cu2Au3Al15", "space_group": "I4mm", "property": "electric field gradients and quadrupole couplings", "method": {"name": "r²SCAN", "program": "dft", "known_error": "These runs use's own PAW data, which differ from the ground state's."}, "notes": ["The gradients are for atoms at rest. Vzz is the tensor's principal value of largest size. A coupling is the size of eQVzz/h, for the isotope's tabulated quadrupole moment Q (Stone, IAEA, INDC(NDS)-0833, 2021). A site's number counts its element's sites in the structure's order.", "Spin–orbit coupling is left out, which can move the gradients at and beside Au. In our tests it moved some heavy elements' by next to nothing, and Bi's in Bi₂Se₃ by over half."], "values": {"sites": {"Y1": {"Vzz_1e21_V_per_m2": 4.51, "asymmetry": 0.0}, "Y2": {"Vzz_1e21_V_per_m2": 3.99, "asymmetry": 0.0}, "Y3": {"Vzz_1e21_V_per_m2": 5.0, "asymmetry": 0.0}, "Y4": {"Vzz_1e21_V_per_m2": 3.53, "asymmetry": 0.0}, "Y5": {"Vzz_1e21_V_per_m2": 5.01, "asymmetry": 0.0}, "Cu1": {"Vzz_1e21_V_per_m2": 0.42, "asymmetry": 0.0, "isotope": "63Cu", "quadrupole_coupling_size_MHz": 2.23, "highest_NQR_line_MHz": 1.12}, "Cu2": {"Vzz_1e21_V_per_m2": 0.3, "asymmetry": 0.0, "isotope": "63Cu", "quadrupole_coupling_size_MHz": 1.58, "highest_NQR_line_MHz": 0.788}, "Au1": {"Vzz_1e21_V_per_m2": -3.8, "asymmetry": 0.0, "Vzz_axis": "along c (towards a neighbouring Al)", "isotope": "197Au", "quadrupole_coupling_size_MHz": 50.2, "highest_NQR_line_MHz": 25.1}, "Au2": {"Vzz_1e21_V_per_m2": -3.08, "asymmetry": 0.0, "Vzz_axis": "along c (towards a neighbouring Al)", "isotope": "197Au", "quadrupole_coupling_size_MHz": 40.7, "highest_NQR_line_MHz": 20.4}, "Au3": {"Vzz_1e21_V_per_m2": -4.75, "asymmetry": 0.0, "Vzz_axis": "along c (towards a neighbouring Al)", "isotope": "197Au", "quadrupole_coupling_size_MHz": 62.8, "highest_NQR_line_MHz": 31.4}, "Al1": {"Vzz_1e21_V_per_m2": -0.76, "asymmetry": 0.0, "isotope": "27Al", "quadrupole_coupling_size_MHz": 2.68, "highest_NQR_line_MHz": 0.803}, "Al2": {"Vzz_1e21_V_per_m2": -1.07, "asymmetry": 0.0, "isotope": "27Al", "quadrupole_coupling_size_MHz": 3.79, "highest_NQR_line_MHz": 1.14}, "Al3": {"Vzz_1e21_V_per_m2": -0.78, "asymmetry": 0.0, "isotope": "27Al", "quadrupole_coupling_size_MHz": 2.75, "highest_NQR_line_MHz": 0.825}, "Al4": {"Vzz_1e21_V_per_m2": -1.14, "asymmetry": 0.0, "isotope": "27Al", "quadrupole_coupling_size_MHz": 4.04, "highest_NQR_line_MHz": 1.21}, "Al5": {"Vzz_1e21_V_per_m2": -1.13, "asymmetry": 0.0, "isotope": "27Al", "quadrupole_coupling_size_MHz": 4.0, "highest_NQR_line_MHz": 1.2}, "Al6": {"Vzz_1e21_V_per_m2": 1.7, "asymmetry": 0.43, "isotope": "27Al", "quadrupole_coupling_size_MHz": 6.02, "highest_NQR_line_MHz": 1.75}, "Al7": {"Vzz_1e21_V_per_m2": 1.61, "asymmetry": 0.43, "isotope": "27Al", "quadrupole_coupling_size_MHz": 5.72, "highest_NQR_line_MHz": 1.66}, "Al8": {"Vzz_1e21_V_per_m2": 1.35, "asymmetry": 0.6, "isotope": "27Al", "quadrupole_coupling_size_MHz": 4.8, "highest_NQR_line_MHz": 1.36}, "Al9": {"Vzz_1e21_V_per_m2": 1.41, "asymmetry": 0.67, "isotope": "27Al", "quadrupole_coupling_size_MHz": 5.0, "highest_NQR_line_MHz": 1.4}, "Al10": {"Vzz_1e21_V_per_m2": 1.42, "asymmetry": 0.61, "isotope": "27Al", "quadrupole_coupling_size_MHz": 5.05, "highest_NQR_line_MHz": 1.43}}}, "structure": {"cell": {"a": 4.159, "c": 54.619}, "sites": [["Y", "2a", 0, 0, 0], ["Y", "2a", 0, 0, 0.1931], ["Y", "2a", 0, 0, 0.3971], ["Y", "2a", 0, 0, 0.597], ["Y", "2a", 0, 0, 0.7948], ["Cu", "2a", 0, 0, 0.0717], ["Cu", "2a", 0, 0, 0.6685], ["Au", "2a", 0, 0, 0.269], ["Au", "2a", 0, 0, 0.4733], ["Au", "2a", 0, 0, 0.8712], ["Al", "2a", 0, 0, 0.1144], ["Al", "2a", 0, 0, 0.3139], ["Al", "2a", 0, 0, 0.5181], ["Al", "2a", 0, 0, 0.7113], ["Al", "2a", 0, 0, 0.9161], ["Al", "4b", 0, 0.5, 0.0487], ["Al", "4b", 0, 0.5, 0.1454], ["Al", "4b", 0, 0.5, 0.242], ["Al", "4b", 0, 0.5, 0.3442], ["Al", "4b", 0, 0.5, 0.4465]], "relaxed_in": "r²SCAN", "starting_structure": "a guess, made by putting other elements into another crystal's structure, and relaxing or resizing it with learned potentials"}, "ground_state": {"method": "r²SCAN", "program": "dft", "energy_above_hull_meV_per_atom": 1, "magnetic_order": "none"}, "notes_on_the_results": {"notes": ["By Löwdin's projections in the DFT code, Au1's d orbitals hold 9.53 electrons, and dxy + dx²−y² − (dxz + dyz)/2 − dz² is +0.02, with z along the axis of Vzz; Au2's d orbitals hold 9.54 electrons, and dxy + dx²−y² − (dxz + dyz)/2 − dz² is +0.02, with z along the axis of Vzz; Au3's d orbitals hold 9.53 electrons, and dxy + dx²−y² − (dxz + dyz)/2 − dz² is +0.02, with z along the axis of Vzz. These counts move charge from anions to cations, so they compare only between sites with like neighbours, and to about 0.03 electron. A positive imbalance makes Vzz more positive, but uneven p orbitals, which aren't counted, often outweigh it.", "The gradient at Au1, Au2 and Au3 is less sure than the known error says. Those of linear gold(I) were 11 to 38% too small, and those of square-planar gold(III) up to 1.9 mm/s off, most of all where the measured one is near zero.", "At Y1, Y2, Y3, Y4, Y5, Cu1, Cu2, Al1, Al2, Al3, Al4, Al5, Al6, Al7, Al8, Al9 and Al10, a coarser mesh of k-points may change the gradient by up to a quarter, or by 0.04 × 10²¹ V/m² where it is small."]}, "run_times": {"this_property": ["r²SCAN single point with electric field gradients (25 atoms, 225 k-points): 94 s on 4 vCPUs (Intel Xeon).", "r²SCAN single point with electric field gradients on a coarser k-mesh as a check (25 atoms, 121 k-points): 55 s on 4 vCPUs (Intel Xeon).", "r²SCAN single point (25 atoms, 225 k-points): 29 s on 16 vCPUs (AMD EPYC).", "Together these used 18 vCPU-minutes."]}}